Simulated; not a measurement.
{"formula": "Li4WO5", "space_group": "P-1", "property": "point defect", "of": {"defect": "F on O's site", "site": ["O", "2i", 0.2779, 0.0107, 0.249]}, "method": {"name": "r²SCAN supercell at one k-point, searched from several starting structures in PBEsol, relaxed in VASP, given its energies by single points in our DFT code, corrected for its size, and set against HSE06's band edges", "program": "VASP 6.6.1 for the supercells' structures, with our DFT code for their energies, our DFT code for the band edges and the permittivity, and pydefect 0.10.1 for the correction", "known_error": "Twenty donors' levels were 0.15 eV from measured ones on average, but the seven deeper than 0.1 eV were 0.4 off and the worst 1.4; formation energies were 0.5 eV off for Schottky and Frenkel pairs, nearly all in halides, and a like calculation of neutral oxygen vacancies was 0.8 eV off. All those tests but the oxygen vacancies' had VASP's energies for the supercells, and not our DFT code's. The cells weren't relaxed again in our DFT code, which would usually change the energies only slightly. A capture's relaxation and emission peak are more sensitive to that."}, "notes": ["Only the nearest neighbours are listed, so longer bonds may be left out. In such a compound of W, HSE06's gap may be too wide as well as too narrow, and the levels' depths err with it. The edges' error also passes into the formation energies of charged states, and of those with a shallow or localised carrier.", "The remaining notes are on the crystal's structure and ground state.", "In a wide-gap oxide of Ti, V, Nb, Ta, Mo or W, the gap in r²SCAN is typically 0 to 15% below the measured edge of absorption, by our tests."], "caution": "Some of these results are doubtful; see the notes after them.", "values": {"host_band_gap_eV": 5.06, "stable_charges": [1, 0, -1], "further_charges_may_be_stable": true, "transition_levels": [{"charges": "+1/0", "above_valence_band_eV": 3.95, "below_conduction_band_eV": 1.11, "kind": "electron localised at the defect"}, {"charges": "0/-1", "above_valence_band_eV": null, "below_conduction_band_eV": null}], "formation_energy_with_fermi_level_at_valence_band_top_eV": {"+1": -3.23, "0": 0.72, "-1": 5.52}, "formation_energy_with_fermi_level_in_mid_gap_eV": -0.7, "growth_for_these_energies": {"favours_the_defect": "most", "chemical_potentials_from_elements_at_0_K_eV": {"F": -4.51, "O": -3.32}, "in_equilibrium_with": ["elemental W", "solid Li₂WO₄ from the Materials Project", "solid LiF from the Materials Project"]}, "unpaired_electrons": {"+1": 0, "0": 1, "-1": 0}, "capture_of_a_carrier": {"charge_before": 0, "captures": "hole", "zero_phonon_line_eV": 3.95, "relaxation_energy_eV": 1.29, "mean_phonon_energy_meV": 69, "huang_rhys_factor": 18.7, "classical_barrier_to_nonradiative_capture_eV": 1.36, "emission_peak_if_radiative_eV": 2.66, "emission_width_at_300_K_eV": 0.75}}, "structure": {"cell": {"a": 5.059, "b": 5.094, "c": 7.703, "alpha": 108.5, "beta": 101.8, "gamma": 101.29}, "sites": [["Li", "1a", 0, 0, 0], ["Li", "1f", 0.5, 0, 0.5], ["Li", "2i", 0.0703, 0.1929, 0.6977], ["Li", "2i", 0.1945, 0.3846, 0.3893], ["Li", "2i", 0.2788, 0.5965, 0.0982], ["W", "2i", 0.3917, 0.7795, 0.7821], ["O", "2i", 0.0737, 0.6094, 0.8451], ["O", "2i", 0.1663, 0.8118, 0.5722], ["O", "2i", 0.2779, 0.0107, 0.249], ["O", "2i", 0.3684, 0.1752, 0.9583], ["O", "2i", 0.4494, 0.4313, 0.664]], "relaxed_in": "r²SCAN", "starting_structure": "a calculated one from the Open Quantum Materials Database"}, "ground_state": {"method": "r²SCAN", "program": "our DFT code", "energy_above_hull_meV_per_atom": 0, "magnetic_order": "none"}, "notes_on_the_results": {"notes": ["Charges from +1 to −3 were calculated, in a supercell of 100 atoms whose images lie 10.1 Å apart. There, at one mean-value k-point, away from Γ, VASP relaxed 20 defect structures with PBEsol, and then, with r²SCAN, the best at each charge that the defect held. A relaxation stops, often at its first step in the second functional, once it is predicted to gain under 4 meV more in the first or 8 meV in the second, and that gain is counted. One that runs out of steps may have up to 50 meV left. The size correction (after Kumagai and Oba) uses a static permittivity of 15 to 23 by axis. Of three sites it is on the one that is lowest at a charge of +1, by 0.34 and 0.36 eV in PBEsol. Its other charges were started only there, and on another site its levels may differ. Of the five sites that O has, only three were calculated.", "Aligned by the mean electrostatic potential, HSE06's valence-band top lies 0.77 eV below r²SCAN's, and its conduction-band bottom 0.41 eV above r²SCAN's, whose gap is 3.87 eV with the supercell's settings. These values leave out spin–orbit coupling, which narrows the ground state's gap by 0.07 eV. Unless it is said below, a deep level stays put while those edges move, so its depth changes by that edge's shift.", "The formation energies and levels are from single points in our DFT code with r²SCAN, at the same k-point, on the structures that VASP relaxed: the perfect cell's and the defect's at charges of +1, 0, −1, −2 and −3, and also as the trapped electron distorts it. The elements' energies are our DFT code's too, as the chemical potentials are. The structures, the spins, the orbitals that decide which states count and the relaxation that follows a capture are VASP's. So are r²SCAN's own gap and band edges above, and the energy by which the perfect crystal traps a carrier, which therefore compares only roughly with the energies here.", "At the level (+1/0) the electron is localised on a pair of W that were 3.19 Å apart. Its energy is taken from the orbital that it fills, in the distorted cell with that orbital empty, since r²SCAN would spread it out, and moves with the conduction-band bottom from r²SCAN to HSE06. The level (0/−1) isn't settled, since if the localised electron comes out too deep, it comes out too near the conduction band. The crossing (+1/−1) doesn't depend on that, and lies 4.37 eV above the valence-band top.", "At a charge of +1, it has 5 Li at 2.06 to 2.19 Å and 1 W at 2.21 Å, where O had 1 W at 1.90 Å and 5 Li at 2.04 to 2.11 Å. At a charge of −1, it has 5 Li at 2.07 to 2.17 Å and 1 W at 2.22 Å, where O had 1 W at 1.90 Å and 5 Li at 2.04 to 2.11 Å. At a charge of −2, with one unpaired electron and 71% of the atoms' spin on two W, it has 5 Li at 2.02 to 2.18 Å and 1 W at 2.21 Å, where O had 1 W at 1.90 Å and 5 Li at 2.04 to 2.11 Å. At a charge of 0 the defect has the localised electron. It is shared by two W, which close from 3.19 to 2.98 Å and hold 45% and 21% of its orbital.", "At a charge of 0 the defect can capture a hole from the valence-band top, which frees 3.95 eV. The atoms then move, by 2.5 amu^½ Å in mass-weighted distance, and give 1.29 eV to phonons, so the emission peaks at 2.66 eV. Of that relaxation, 0.41 eV is the correction for the cell's size, mostly for the ions' polarisation beyond it. The motion and its forces are only those within the cell. By the forces that set off that motion, the phonons' mean energy is 69 meV, and so the Huang–Rhys factor is 19. That makes the band 0.70 eV wide at half its height in the cold, and 0.75 eV at 300 K. The two states' parabolas cross 1.4 eV up, which is the classical barrier to capture without light. Any error in HSE06's gap passes into these energies. Stiff modes rule the phonons' mean energy, so the Huang–Rhys factor is a lower bound. The hole is taken from its band's edge, though by this method it first traps itself in this crystal, by 0.96 eV, which would lower the zero-phonon line by as much. In our tests in GaN, this method's emission peaks were 0.15 to 0.9 eV too low.", "At a charge of −2, but for the move of the conduction-band bottom to HSE06's, electrons are bound hardly more deeply than in the perfect crystal, if at all, and may lie on the host. So that charge isn't counted. By this method an electron also traps itself in the perfect crystal, by 0.86 eV, so no more than the rest of its depth binds it to the defect. Whether a charge more negative than −1 is stable isn't known, since that turns on an energy that this method can't give.", "These numbers aren't settled, and are only for information. With the Fermi level at the valence-band top, the formation energy came out at 10.43 eV at a charge of −2. Counted from the valence-band top, the runs put the level (0/−1) at 4.80 eV and the level (−1/−2) at 4.91 eV.", "F₂ and O₂ are taken as no richer than at 1000 K and 1 bar, and all else is at 0 K. With the Fermi level less than 3.23 eV above the valence-band top its energy is below zero, so it would form until it had pushed the Fermi level back.", "The remaining notes are on the crystal's structure and ground state.", "Learned potentials relaxed some other structures of this formula and put them higher, and DFT didn't calculate them, so one may still be lower."]}, "run_times": {"this_property": ["Our DFT code, r²SCAN single point (20 atoms, 72 k-points): 14 s on 4 vCPUs (AMD EPYC).", "Our DFT code, HSE06 single point with band energies (20 atoms, 40 k-points, bands at 7 k-points): 95 s on 16 vCPUs (AMD EPYC).", "Our DFT code, r²SCAN single point with band energies (20 atoms, 120 k-points, bands at 4 k-points): 5 s on 16 vCPUs (AMD EPYC).", "Our DFT code, r²SCAN DFPT Γ-point phonons, permittivity and Born charges with their ground state (20 atoms, 72 k-points, further k-points of its own for the field's response): 46 s on 16 vCPUs (AMD EPYC).", "pydefect, finite-size charge corrections, 25 runs: 2 to 3 s each on 4 vCPUs (AMD EPYC), summing to 59 s.", "Our DFT code, r²SCAN single point, 7 runs (100 atoms, 1 k-point): from 9 s to 30 s (spin-polarised) on 4 vCPUs (Intel Xeon), summing to 2.2 min.", "Our DFT code, r²SCAN single point with band energies (20 atoms, 120 k-points, bands at 15 k-points): 43 s on 4 vCPUs (Intel Xeon).", "Its runs, timed or not, include those on the perfect crystal, and any on an element, but not those behind its hull of competing phases."]}}